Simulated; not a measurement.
{"formula": "BOS", "space_group": "P1", "property": "piezoelectric response", "method": {"name": "r²SCAN+rVV10, from the Berry phases and stresses of strained cells, the Born charges and the vibrations at Γ, at 0 K, with the response to a field in r²SCAN", "program": "dft", "known_error": "In our tests of r²SCAN on three crystals like wurtzite, d₃₃ was 2 to 20% from the measured one, and a soft crystal's coefficients, or those whose electrons' and atoms' parts largely cancel, can be much further off."}, "notes": ["The coefficients are the independent ones of one domain, in Voigt's notation, with x along a and y in the plane of a and b. e is for a held strain, and d for a free crystal. Both change sign in the inverted crystal.", "The remaining notes are on the crystal's structure and ground state.", "The gap in r²SCAN+rVV10 is typically 20 to 30% too narrow, by our tests."], "caution": "Some of these results are doubtful; see the notes after them.", "values": {"largest_longitudinal_e_C_per_m2": 0.19, "largest_longitudinal_d_pC_per_N": null, "largest_shear_d_pC_per_N": null, "size_of_hydrostatic_d_pC_per_N": null, "largest_longitudinal_g_mV_m_per_N": null, "largest_thickness_coupling_k2_percent": 5.9, "largest_shear_thickness_coupling_k2_percent": null, "largest_clamped_film_e31f_C_per_m2": 0.5, "largest_harvesting_figure_GPa": null, "e_C_per_m2": {"e11": 0.05, "e12": 0.01, "e13": -0.01, "e14": 0.0, "e15": 0.06, "e16": -0.03, "e21": -0.07, "e22": 0.12, "e23": -0.09, "e24": 0.1, "e25": 0.01, "e26": 0.01, "e31": 0.17, "e32": 0.12, "e33": -0.01, "e34": -0.11, "e35": -0.01, "e36": -0.01}, "d_pC_per_N": null}, "structure": {"cell": {"a": 4.812, "b": 4.706, "c": 5.121, "alpha": 68.97, "beta": 62.82, "gamma": 60.17}, "sites": [["B", "1a", 0, 0, 0], ["B", "1a", 0.4786, 0.0149, 0.0119], ["O", "1a", 0.2384, 0.8828, 0.1325], ["O", "1a", 0.7378, 0.8992, 0.1175], ["S", "1a", 0.0418, 0.3158, 0.6628], ["S", "1a", 0.4351, 0.3567, 0.6954]], "relaxed_in": "r²SCAN+rVV10", "starting_structure": "a calculated one from the Alexandria database"}, "ground_state": {"method": "r²SCAN+rVV10", "program": "dft", "energy_above_hull_meV_per_atom": 86, "magnetic_order": "none"}, "notes_on_the_results": {"notes": ["Elastic constants, with the atoms free and no field: C₁₁ = 380, C₁₂ = 16.6, C₁₃ = 11.3, C₂₂ = 15.8, C₂₃ = 16.6, C₃₃ = 22.7, C₄₄ = 16.5, C₅₅ = 12.4 and C₆₆ = 10.6 GPa, among others.", "The longitudinal e is largest in size along (x, y, z) = (0.49, −0.56, 0.67), at +0.19 C/m². Of that, −0.14 comes from the electrons with the atoms held, and +0.33 from the atoms' shifts, to which the vibration at 1258 cm⁻¹ (56% B and 44% O, by kinetic energy) gives +0.24.", "A plate's most nearly longitudinal thickness vibration has a coupling k² of up to 5.9%, with the plate's normal along (x, y, z) = (−0.19, 0.97, −0.14). Along it, the static permittivity with the cell held is 3.8, and the stiffness against stretching is 20 GPa. A shear thickness vibration's k² is too unsure to count as a result, since a small error in the forces would change it by more than a quarter.", "In a film that its substrate holds in the plane, the transverse coefficient e₃₁,f, which is the charge on its faces for a stretch in the plane, is up to 0.50 C/m² in size, with the film's normal along (x, y, z) = (0.00, 0.69, 0.73). With that normal, e₃₁,f is +0.50 C/m² for a stretch along (x, y, z) = (−0.01, 0.73, −0.69), against −0.09 for one across that. Of the +0.50, +0.41 comes from the electrons with the atoms held, and +0.09 from the atoms' shifts, to which the vibration at 570 cm⁻¹ (49% O, 32% S and 19% B, by kinetic energy) gives +0.11. Its square over the permittivity is too unsure to count as a result, since a small error in the forces would change that by more than a quarter.", "The strain coefficients d are too unsure to count one by one, since together they would change by more than a quarter with C₁₁, C₂₂, … C₆₆ each 1 GPa stiffer and the vibrations stiffer by their likely error. Most of that change comes from the elastic constants. So stiffened, the largest longitudinal d would be 40.1 pC/N, a plate's largest voltage coefficient g would be 1030 mV m/N and the largest shear coefficient would be 93.7 pC/N. The hydrostatic coefficient is too unsure to count as a result, since a small error in the forces would change it by more than a quarter.", "Those oversensitive figures came out as follows: the shear k² 40.7%, e₃₁,f²/ε 7.0 GPa, the largest longitudinal d 65.8 pC/N, a plate's largest g 1494.8 mV m/N, the largest shear coefficient 159.4 pC/N and the hydrostatic coefficient 11.7 pC/N."]}, "run_times": {"this_property": ["r²SCAN+rVV10 finite-difference Γ-point phonons with their ground state (6 atoms, 180 k-points): 60 s on 16 vCPUs (Intel Xeon).", "r²SCAN DFPT permittivity and Born charges with their ground state (6 atoms, 180 k-points, further k-points of its own for the field's response): 66 s on 16 vCPUs (Intel Xeon).", "r²SCAN+rVV10 single point with Berry-phase polarisation, 13 runs (6 atoms, 180 k-points): 15 to 18 s each on 4 vCPUs (Intel Xeon), summing to 3.5 min.", "Together these used 48 vCPU-minutes."]}}